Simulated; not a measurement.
{"formula": "C3H12NNaO8P2", "space_group": "P-1", "property": "point defect", "of": {"defect": "N vacancy"}, "method": {"name": "HSE06 supercell at one k-point, with the atoms held where r²SCAN+rVV10 left them after a search in PBEsol, and corrected for its size", "program": "VASP 6.6.1, with our DFT code for the band gap and the permittivities, and pydefect 0.10.1 for the correction", "known_error": "Seven anion vacancies' levels were 0.5 eV from measured ones on average."}, "notes": ["Charges from +3 to −1 were calculated, in a supercell of 108 atoms whose images lie 9.7 Å apart. There, at one mean-value k-point, away from Γ, VASP relaxed 17 defect structures with PBEsol, and then, with r²SCAN+rVV10, the best at each charge that the defect held. A relaxation stops, often at its first step in the second functional, once it is predicted to gain under 4 meV more in the first or 8 meV in the second, and that gain is counted. One that runs out of steps may have up to 50 meV left. The size correction (after Kumagai and Oba) uses a static permittivity of 4.3 to 5.6 by axis.", "Only the nearest neighbours are listed, so longer bonds may be left out.", "The remaining notes are on the crystal's structure and ground state.", "The gap in r²SCAN+rVV10 is typically 20 to 30% too narrow, by our tests."], "caution": "Some of these results are doubtful; see the notes after them.", "structure": {"cell": {"a": 5.827, "b": 9.062, "c": 9.229, "alpha": 85.86, "beta": 77.03, "gamma": 87.71}, "sites": [["Na", "2i", 0.2012, 0.3996, 0.3808], ["C", "2i", 0.1155, 0.0143, 0.8091], ["C", "2i", 0.1696, 0.9446, 0.6597], ["C", "2i", 0.3363, 0.8088, 0.6459], ["P", "2i", 0.2363, 0.6614, 0.7929], ["P", "2i", 0.3518, 0.744, 0.457], ["O", "2i", 0.0177, 0.3701, 0.1955], ["O", "2i", 0.1587, 0.6387, 0.4594], ["O", "2i", 0.261, 0.7279, 0.942], ["O", "2i", 0.3567, 0.8772, 0.3472], ["O", "2i", 0.3603, 0.2997, 0.9727], ["O", "2i", 0.3962, 0.3389, 0.5783], ["O", "2i", 0.4133, 0.5331, 0.7595], ["O", "2i", 0.4305, 0.1597, 0.3411], ["N", "2i", 0.0133, 0.1656, 0.7876], ["H", "2i", -0.0154, 0.9519, 0.8908], ["H", "2i", 0.0045, 0.9144, 0.6333], ["H", "2i", 0.0432, 0.785, 0.113], ["H", "2i", 0.1352, 0.2316, 0.7167], ["H", "2i", 0.1321, 0.8414, 0.2604], ["H", "2i", 0.2483, 0.0284, 0.5735], ["H", "2i", 0.2291, 0.3285, 0.0559], ["H", "2i", 0.2725, 0.0255, 0.8525], ["H", "2i", 0.3809, 0.3856, 0.9002], ["H", "2i", 0.4251, 0.7161, 0.9705], ["H", "2i", 0.3958, 0.4235, 0.6462], ["H", "2i", 0.4124, 0.0509, 0.3424]], "relaxed_in": "r²SCAN+rVV10", "starting_structure": "a measured one from the Crystallography Open Database"}, "values": {"host_band_gap_eV": 6.67, "stable_charges": null, "transition_levels": [{"charges": "+3/+1", "above_valence_band_eV": null, "below_conduction_band_eV": null}, {"charges": "+1/-1", "above_valence_band_eV": null, "below_conduction_band_eV": null}]}, "ground_state": {"method": "r²SCAN+rVV10", "program": "our DFT code", "energy_above_hull_meV_per_atom": 109, "magnetic_order": "none"}, "notes_on_the_results": {"notes": ["VASP then ran HSE06 on five of the defect's structures and on the perfect cell, with the atoms held. Those are the states that were stable in r²SCAN or might become so, and the hybrid hasn't tested any other charge. The valence-band top is the perfect cell's highest level, moved by r²SCAN's step from its k-point to the true top, and the gap of 6.7 eV is HSE06's by our DFT code.", "The study in r²SCAN has these doubts. At a charge of +3, but for the move of the valence-band top to HSE06's, holes are bound hardly more deeply than in the perfect crystal, if at all, and may lie on the host. So that charge isn't counted. Whether a charge more positive than +1 is stable isn't known, since that turns on an energy that this method can't give. The hybrid ran only on its structures, so a level beside a charge of +3 isn't settled here either.", "As the Fermi level rises through the gap, the defect's charge seems to go from +3 to +1, then −1. (+3/+1) isn't settled: at a charge of +2, its electron might trap itself in so polar a crystal, and no distortion that would trap it was calculated. Whatever that state's energy, the charges +3 and +1 cross 0.48 eV above the valence-band top and 6.19 eV below the conduction-band bottom. The charge of +1 may not be stable at all, since the state at a charge of +2 may lie lower. (+1/−1) isn't settled, and came out 2.74 eV above the valence-band top and 3.93 eV below the conduction-band bottom. It takes more than one electron at once (negative U), and there the charge 0 lies 1.59 eV higher.", "Counting from the valence-band top, the study from r²SCAN+rVV10's energies, in the same gap, has (+3/+1) unsettled at 0.45 eV; (+1/−1) at 2.58 eV. Not all of that study's levels are settled.", "At a charge of +1, one H atom nearby moves 1.1 Å, into the empty site, and then has 1 C at 1.10 Å, while 2 other H atoms move 0.8 to 1.0 Å away from the site, and 6 atoms have between them formed 2 H–O bonds of 0.97 Å and 1 C–H bond of 1.10 Å. At a charge of −1, one H atom nearby moves 1.7 Å, and then has 1 H at 0.74 Å, while 2 other H atoms move 1.5 to 1.6 Å, and 4 atoms have between them formed 1 H–H bond of 0.74 Å and 1 C–H bond of 1.09 Å. At a charge of +3, one H atom nearby moves 1.0 Å away from the site, and then has 1 O at 0.97 Å, while 6 other H atoms move 0.5 to 0.9 Å, and 6 atoms have between them formed 2 H–O bonds of 0.97 Å and 1 C–H bond of 1.10 Å.", "At a charge of +1, HSE06 leaves a force of 1.5 eV/Å, net of any in the perfect cell, on an atom, so that state might gain up to some tenths of an eV by relaxing.", "HSE06 often makes so wide a gap too narrow, by a few tenths of an eV or, in the widest, by over 2 eV, so levels may lie further from one edge or both than is given, and one just inside the true gap may be missed."]}, "run_times": {"this_property": ["Our DFT code, r²SCAN single point, 2 runs (54 atoms): 8 s (24 k-points) and 18 s (84 k-points) on 16 vCPUs (AMD EPYC).", "Our DFT code, r²SCAN single point with band energies, 2 runs (54 atoms, 24 k-points): 17 s (bands at 29 k-points) and 20 s (bands at 85 k-points) on 16 vCPUs (AMD EPYC).", "Our DFT code, HSE06 single point (54 atoms, 12 k-points): 1.9 min on 16 vCPUs (AMD EPYC).", "Our DFT code, r²SCAN single point with band energies (54 atoms, 40 k-points, bands at 4 k-points): 12 s on 16 vCPUs (AMD EPYC).", "Our DFT code, r²SCAN DFPT Γ-point phonons, permittivity and Born charges with their ground state (54 atoms, 24 k-points, further k-points of its own for the field's response): 2.5 min on 16 vCPUs (AMD EPYC).", "pydefect, finite-size charge corrections, 44 runs: 2 to 5 s each on 4 vCPUs, summing to 2.0 min.", "Its runs, timed or not, include those on the perfect crystal, and the semilocal search for the defect's structures."]}}